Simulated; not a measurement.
{"formula": "Mn", "space_group": "Im-3m", "property": "relaxed structure and formation energy", "method": {"name": "r²SCAN", "program": "dft", "known_error": "On elements in our tests, it missed measured volumes by 1.5% on average. Its competing phases and elements may have used any of our builds. Put on one zero, their energies agreed within 0.13 meV per atom in nine of ten, but about one magnetic run in fifty ended in another state."}, "notes": ["A learned potential took the relaxation's first steps, and DFT finished it. No distortion of lower symmetry was looked for, except any that an order of spins or orbitals brings, so the crystal may be unstable against one.", "The hull is built from a list of measured and predicted phases of these elements, in the same method. Most of those were relaxed by a learned potential and then loosely by DFT, which in a few left the potential's cell as it was.", "In our tests the cohesive energies of 22 transition metals missed by 0.4 eV per atom on average, and a compound carries its elements' errors in proportion.", "The states at the Fermi level are averaged over about 0.1 eV.", "r²SCAN can give a metal moments that are too large, or that the real one lacks, and can choose the wrong order.", "r²SCAN's large moments on Mn made several metals' volumes over 5% too large in our tests."], "caution": "Some of these results are doubtful; see the notes after them.", "values": {"formation_energy_eV_per_atom": 0.0, "energy_above_hull_meV_per_atom": 0, "cohesive_energy_eV_per_atom": 3.23, "band_gap_eV": 0.0, "states_at_fermi_level_per_eV_per_atom": 0.71, "unenhanced_sommerfeld_coefficient_mJ_per_K2_per_mol_of_atoms": 1.66, "density_g_per_cm3": 6.1, "volume_Å3_per_atom": 14.95, "magnetic_order": "antiferromagnetic", "kind_of_order_is_decided_in_this_method": true, "net_moment_μB_per_formula_unit": 0.0, "dimensions_of_bonding": 3, "is_polar": false, "nearest_neighbours_Å": {"Mn–Mn": 2.69}, "neighbours": {"Mn": "14 Mn (8 at 2.69 and 6 at 3.10 Å)"}}, "measured": ["Measured on Mn (phase not stated): Sommerfeld coefficient 13.8 mJ/(K²·mol of atoms) (2 to 4 K).", "Measured on Mn (cubic): Sommerfeld coefficient 14 mJ/(K²·mol of atoms).", "Measured on Mn (α, I-43m): Sommerfeld coefficient 13.8 mJ/(K²·mol of atoms).", "Measured on Mn (β, P4132): band gap 0 eV (metallic, no gap).", "Measured on Mn (P4132): band gap 0 eV (a metal, no gap).", "Measured on Mn (I-43m): cohesive energy 283.3 kJ/mol (enthalpy of atomisation).", "Measured on Mn (I-43m): cohesive energy 67 kcal/mol (300 K).", "Measured on Mn (I-43m): cohesive energy 285 kJ/mol (sublimation enthalpy).", "Measured: density 6.3 g/cm³ (δ (bcc), high-temperature phase, listed under 20 C).", "Measured: density 6.28 g/cm³ (δ).", "Measured: density 6.24 g/cm³ (δ, high-temperature phase, first solid formed on freezing).", "Measured on Mn (β, P4332): formation enthalpy 2 kJ/mol (298 K).", "Measured on Mn (β, P4332): formation enthalpy 0.021 eV/atom (298 K).", "Measured on Mn (I-43m): volume 12.20 Å³/atom (diffraction).", "Measured on Mn (I-43m): volume 12.21 Å³/atom (298 K, diffraction)."], "structure": {"cell": {"a": 3.103}, "sites": [["Mn", "2a", 0, 0, 0]], "relaxed_in": "r²SCAN", "before_relaxation": {"source": "a calculated one from the Alexandria database", "space_group": "P6_3/mmc", "cell": {"a": 2.485, "c": 12.069}, "sites": [["Mn", "2b", 0, 0, 0.25], ["Mn", "4f", "1/3", "2/3", 0.083]]}}, "notes_on_the_results": {"notes": ["The crystal's relaxation began in space group P6_3/mmc with 6 atoms in the primitive cell, and didn't keep that symmetry, though it ended within 0.03 Å of some that it had lacked.", "The formation energy is relative to antiferromagnetic δ-Mn (lower in r²SCAN than its usual form).", "Another structure of this formula, a measured one (COD 9011068) in space group I-43m, lies 120 meV per atom above the crystal.", "Not all of this formula's structures in our list were calculated, and another may lie nearer to the crystal in energy than the one that is 120 meV per atom higher."]}, "run_times": {"relaxation_and_ground_state": ["The learned potential PET-OMat, first guess at the structure, which DFT may not use (6 atoms): 12 s on 4 vCPUs (Intel Xeon).", "r²SCAN single point, 13 runs (spin-polarised): from 8 s (6 atoms, 162 k-points) to 21 s (6 atoms, 1,296 k-points) on 4 vCPUs (AMD EPYC), summing to 2.4 min.", "r²SCAN single point, 9 runs (12 atoms, 294 k-points, spin-polarised, light settings): 6 to 14 s each on 16 vCPUs (AMD EPYC), summing to 78 s.", "r²SCAN relaxation (6 atoms, 675 k-points, spin-polarised, 9 steps): 34 s on 4 vCPUs (AMD EPYC).", "r²SCAN relaxation, 10 runs (spin-polarised): from 7 s (6 atoms, 588 k-points, 5 steps) to 49 s (12 atoms, 192 k-points, 15 steps) on 16 vCPUs (AMD EPYC), summing to 4.0 min.", "r²SCAN single point (6 atoms, 588 k-points, spin-polarised, light settings): 1.8 min on 4 vCPUs (AMD EPYC).", "r²SCAN single point with band energies (2 atoms, 6,750 k-points, bands at 231 k-points, spin-polarised): 11 s on 4 vCPUs (AMD EPYC).", "Together these used 1.8 vCPU-hours."]}}